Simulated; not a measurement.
{"formula": "K6Yb3P5S20", "space_group": "C2/c", "property": "a calculation that gave no result", "of": "relaxed structure and ground state", "method": {"name": "PBE+D3", "program": "dft", "in_general": "The crystal is relaxed with density functional theory in a plane-wave PAW code, using PBE+D3, with spin. That is PBE, a GGA functional, with the D3(BJ) correction for dispersion forces. DFT starts from a learned potential's guess (PET-MAD or PET-OMat) where that lies near the starting structure, and from the starting structure too where the guess goes far. A few collinear magnetic orders are tried wherever a moment survives, and the relaxation keeps the starting symmetry unless such an order lowers it. All this is at 0 K, for perfectly ordered crystals, without zero-point energy, spin–orbit coupling or a Hubbard U."}, "notes": ["Its times may leave out other runs that it had begun."], "structure": {"relaxed_in": null, "starting_structure": "a measured one from the Crystallography Open Database", "before_relaxation": {"space_group": "C2/c", "cell": {"a": 27.12, "b": 12.551, "c": 25.193, "beta": 118.94}, "sites": [["K", "8f", 0.0308, 0.1786, 0.0217], ["K", "8f", 0.0686, 0.2107, 0.2303], ["K", "8f", 0.0722, 0.2054, 0.732], ["K", "8f", 0.1682, 0.3326, 0.577], ["K", "8f", 0.1779, 0.4018, 0.3624], ["K", "8f", 0.2178, 0.2899, 0.0736], ["Yb", "8f", 0.0141, 0.4903, 0.8775], ["Yb", "8f", 0.125, 0.0062, 0.4374], ["Yb", "8f", 0.2327, 0.0302, 0.2434], ["P", "8f", 0.0674, 0.2624, 0.4078], ["P", "8f", 0.0831, 0.2621, 0.9056], ["P", "8f", 0.1267, 0.4623, 0.69], ["P", "8f", 0.1697, 0.0006, 0.5947], ["P", "8f", 0.1773, 0.0278, 0.3362], ["S", "8f", 0.021, 0.1267, 0.3848], ["S", "8f", 0.0341, 0.1338, 0.8969], ["S", "8f", 0.0454, 0.356, 0.4604], ["S", "8f", 0.0503, 0.3509, 0.332], ["S", "8f", 0.0505, 0.3483, 0.8263], ["S", "8f", 0.0679, 0.3733, 0.6204], ["S", "8f", 0.0821, 0.4445, 0.2177], ["S", "8f", 0.0863, 0.3658, 0.9706], ["S", "8f", 0.0935, 0.0479, 0.5278], ["S", "8f", 0.0951, 0.0302, 0.3158], ["S", "8f", 0.1503, 0.2248, 0.4515], ["S", "8f", 0.1599, 0.2024, 0.9277], ["S", "8f", 0.163, 0.1311, 0.1393], ["S", "8f", 0.1736, 0.4496, 0.1634], ["S", "8f", 0.1819, 0.3695, 0.7601], ["S", "8f", 0.1911, 0.1003, 0.7954], ["S", "8f", 0.1958, 0.1628, 0.3013], ["S", "8f", 0.2087, 0.1166, 0.6585], ["S", "8f", 0.2154, 0.0325, 0.0523], ["S", "8f", 0.2264, 0.0249, 0.4279]]}}, "notes_on_the_results": {"notes": ["It was stopped before it finished."]}, "run_times": {"this_calculation": ["The learned potential PET-MAD, first guess at the structure, which DFT may not use (136 atoms): 44 s on 4 vCPUs (AMD EPYC).", "PBE+D3 single point, with its SCF unconverged, 62 runs (136 atoms, spin-polarised): from 8.0 min (3 k-points) to 4.3 h (15 k-points, light settings) on 16 vCPUs, summing to 100 h.", "PBE+D3 single point, 40 runs (136 atoms, spin-polarised): from 4.4 min (3 k-points) to 3.2 h (15 k-points, light settings) on 32 vCPUs, summing to 69 h.", "PBE+D3 single point, 6 runs (136 atoms, 15 k-points, light settings): from 4.3 min to 87 min (spin-polarised) on 16 vCPUs, summing to 3.8 h.", "PBE+D3 relaxation (136 atoms, 9 k-points, spin-polarised, 8 steps): 3.4 h on 16 vCPUs (Intel Xeon).", "PBE+D3 relaxation (136 atoms, 12 k-points, spin-polarised, 8 steps): 6.9 h on 32 vCPUs (AMD EPYC).", "PBE+D3 relaxation, with its SCF unconverged (136 atoms, 12 k-points, spin-polarised): 65 min on 16 vCPUs (AMD EPYC).", "PBE+D3 single point, out of memory, 3 runs (136 atoms, 15 k-points, spin-polarised, light settings): 1 to 3 s each on 32 vCPUs, summing to 6 s.", "Together these used 4146 vCPU-hours."]}}